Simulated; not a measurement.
{"formula": "CoNiSb", "space_group": "P4/nmm", "property": "relaxed structure and formation energy", "method": {"name": "r²SCAN", "program": "dft", "known_error": "On magnetic metals in our tests, it missed measured formation enthalpies by 0.08 eV per atom and volumes by 2% on average. Its competing phases and elements may have used any of our builds. Put on one zero, their energies agreed within 0.13 meV per atom in nine of ten, but about one magnetic run in fifty ended in another state."}, "notes": ["The values with spin–orbit coupling rest on a further run, with no atom moved and the spins started along c. All the others leave it out.", "The hull is built from a list of measured and predicted phases of these elements, in the same method. Most of those were relaxed by a learned potential and then loosely by DFT, which in a few left the potential's cell as it was.", "In our tests the cohesive energies of 22 transition metals missed by 0.4 eV per atom on average, and a compound carries its elements' errors in proportion.", "The states at the Fermi level are averaged over about 0.1 eV.", "r²SCAN puts the magnetic metals Cr, Fe and Co too low in energy beside many of their compounds, so one that has been made can seem unstable, most of all where that element is among its competing phases. In our tests, the formation energies of CoSb, Co₂P, Zr₂Co, HfCo₂, FeGe, FeSi and Cr₃Si lay about 0.1 to 0.2 eV per atom above measured ones, but those of Pt's alloys with Cr or Fe (CrPt₃, FePt, FePt₃ and Fe₃Pt) lay about as far below.", "A non-collinear magnetic order, of which none was calculated, may be lower.", "r²SCAN can give a metal moments that are too large, or that the real one lacks, and can choose the wrong order."], "caution": "Some of these results are doubtful; see the notes after them.", "structure": {"origin_choice": 2, "cell": {"a": 3.968, "c": 5.825}, "sites": [["Ni", "2a", 0.75, 0.25, 0], ["Co", "2c", 0.25, 0.25, 0.2574], ["Sb", "2c", 0.25, 0.25, 0.7099]], "relaxed_in": "r²SCAN", "before_relaxation": {"source": "a guess, made by putting other elements into a known structure and scaling its cell", "space_group": "P4/nmm", "origin_choice": 2, "cell": {"a": 3.698, "c": 6.414}, "sites": [["Ni", "2a", 0.75, 0.25, 0], ["Co", "2c", 0.25, 0.25, 0.3604], ["Sb", "2c", 0.25, 0.25, 0.7508]]}}, "values": {"formation_energy_eV_per_atom": 0.05, "energy_above_hull_meV_per_atom": 220, "cohesive_energy_eV_per_atom": 3.92, "band_gap_eV": 0.0, "states_at_fermi_level_per_eV_per_atom": 1.01, "unenhanced_sommerfeld_coefficient_mJ_per_K2_per_mol_of_atoms": 2.38, "density_g_per_cm3": 8.67, "volume_Å3_per_atom": 15.29, "magnetic_order": "antiferromagnetic", "kind_of_order_is_decided_in_this_method": true, "net_moment_μB_per_formula_unit": 0.0, "formation_energy_with_spin_orbit_eV_per_atom": 0.053, "band_gap_with_spin_orbit_eV": 0.0, "states_at_fermi_level_with_spin_orbit_per_eV_per_atom": 1.0, "dimensions_of_bonding": 3, "is_polar": false, "nearest_neighbours_Å": {"Co–Ni": 2.49, "Ni–Sb": 2.61}, "neighbours": {"Ni": "4 Co at 2.49 Å, 4 Sb at 2.61 Å and 4 Ni at 2.81 Å [distorted cuboctahedron]", "Co": "4 Ni at 2.49 Å and 5 Sb (1 at 2.64 and 4 at 2.81 Å)", "Sb": "4 Ni at 2.61 Å and 5 Co (1 at 2.64 and 4 at 2.81 Å)"}, "shortest_distances_of_other_pairs_Å": {"Sb–Sb": 3.72, "Co–Co": 3.97}, "lowest_mixture_of_other_formulas": [{"formula": "NiSb", "space_group": "P6_3/mmc", "share_of_atoms": 0.667, "formation_energy_eV_per_atom": -0.255, "structure_is_from": "the Materials Project"}, {"formula": "Co", "share_of_atoms": 0.333}], "energy_above_that_mixture_meV_per_atom": 220}, "notes_on_the_results": {"notes": ["DFT reaches this structure both by itself and after a learned potential has taken the relaxation's first steps. No distortion of lower symmetry was looked for, except any that an order of spins or orbitals brings, so the crystal may be unstable against one.", "The crystal's relaxation moved far from the starting structure.", "The formation energy is relative to ferromagnetic fcc Co (lower in r²SCAN than its usual form), ferromagnetic fcc Ni and rhombohedral Sb.", "Another structure of this formula, one built by analogy with a form of MnCoSb, in space group Fm-3m, lies 30 meV per atom below the crystal. That structure has a formation energy of 0.021 eV per atom and 14.9 Å³ per atom, and is listed with 24 atoms in its primitive cell. On its own mesh of k-points, that structure's gap is zero in r²SCAN (a full calculation may find another magnetic order, and a gap that differs by about 1 eV).", "In its magnetic order, a distortion strains the crystal by up to 1.3%, which is averaged out in the structure that is given."]}, "run_times": {"relaxation_and_ground_state": ["The learned potential PET-OMat, first guess at the structure, which DFT may not use (6 atoms): 9 s on 4 vCPUs (AMD EPYC).", "r²SCAN single point, 22 runs: from 7 s (6 atoms, 500 k-points, light settings) to 43 s (6 atoms, 1,024 k-points, spin-polarised) on 4 vCPUs (AMD EPYC), summing to 7.8 min.", "r²SCAN single point, 12 runs (spin-polarised): from 10 s (12 atoms, 245 k-points, light settings) to 1.7 min (24 atoms, 128 k-points, light settings) on 16 vCPUs (AMD EPYC), summing to 5.4 min.", "r²SCAN relaxation, 2 runs (6 atoms, spin-polarised, 7 steps): 20 s (150 k-points) and 31 s (400 k-points) on 4 vCPUs (AMD EPYC).", "r²SCAN relaxation, 7 runs (spin-polarised): from 12 s (6 atoms, 392 k-points, 6 steps) to 31 s (12 atoms, 224 k-points, 7 steps) on 16 vCPUs (AMD EPYC), summing to 2.4 min.", "r²SCAN single point with band energies (12 atoms, 512 k-points, bands at 195 k-points, spin-polarised): 47 s on 16 vCPUs (AMD EPYC).", "r²SCAN single point with density of states (12 atoms, 135 k-points, 1,080-point k-mesh for the density of states, spin-polarised): 31 s on 16 vCPUs (AMD EPYC).", "r²SCAN+SOC single point with density of states (12 atoms, 135 k-points, 1,080-point k-mesh for the density of states): 71 s on 16 vCPUs (AMD EPYC).", "Together these used 3.3 vCPU-hours."]}}